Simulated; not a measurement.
{"material": "amorphous Al₅₈B₂₈P₁₄ oxide", "family": "silicate glasses and oxynitrides", "design": {"base": "Al", "second": "P", "second_percent": 14, "third": "B", "third_percent": 28, "fourth": null, "fourth_percent": 0, "nitrogen": 0}, "nominal_atomic_percent": {"Al": 21.97, "B": 10.61, "O": 62.12, "P": 5.3}, "method": "One cell of this glass, which learned potentials quenched from the melt and DFT then relaxed. One cell's values scatter about the glass's. Springs kept the hot anions from pairing. So fast a quench leaves more disorder than a real glass has, and the composition may really crystallise or unmix. VASP then calculated the cells in r²SCAN+rVV10 at one k-point, without spin. A cell counts as relaxed if no force is over 0.15 eV/Å. A learned potential proposes how the ions follow a strain or a field, and directions in which it slides are pinned. That can leave one cell's modulus a fifth too high. The moduli are Voigt's averages, an upper bound. Neighbours are counted within 1.32 times the cation's usual distance to its three nearest anions, and their means are over the cations. The mean bond length averages each kind of bond's median. The formation energy is from the elements' crystals and molecules, whose runs had their own cutoff and k-meshes, with no correction. The electrons' responses are plain r²SCAN's. The spectrum is of independent electrons on a finer mesh, with the empty bands raised by HSE06's shift. Tauc's line is fitted where α is 30,000 to 200,000 per cm, and no gap is given where it ends well below the cells' lowest transitions. The index is at 633 nm, from ε∞ in a finite field, with that spectrum's dispersion.", "check_against_measurements": {"summary": "Against measurements on dense films and bulk glasses of oxides and oxynitrides, this method's mean error, and its root-mean-square error in a change, were: density 1% low and 5% (45 cases); Young's modulus 18% low and 21% (29 cases); index 1% high and 3% (34 cases); dielectric constant κ 3% low and 37% (76 cases); Tauc gap 13% low and 23% (31 cases, and 1 with no value). Over amorphous materials of all sorts, they were 1% high and 2% for 50 bond lengths, and 1% high and 13% for 53 coordination numbers. No formation energy or thermal conductivity was compared.", "properties": {"density": {"bar": "met", "least_change_taken_as_resolved": "12%"}, "Young's modulus": {"bar": "missed, with an error in a change of 21% (23% among films), against a bar of 11% and 64% for predicting no change", "least_change_taken_as_resolved": "26%"}, "refractive index": {"bar": "missed, with an error in a change of 4.1% among films, against a bar of 3.5% and 19% for predicting no change", "least_change_taken_as_resolved": "7%"}, "dielectric constant κ": {"bar": "missed, with an error in a change of 37% (45% among films), against a bar of 15% and 90% for predicting no change", "least_change_taken_as_resolved": "45%"}, "Tauc gap": {"bar": "missed, with an error in a change of 23%, against a bar of 9% and 39% for predicting no change", "least_change_taken_as_resolved": "26%"}, "mean bond length": {"bar": "missed, with an error in a change of 2.7% among films, against a bar of 2% and 22% for predicting no change", "least_change_taken_as_resolved": "4%"}, "mean coordination number": {"bar": "missed, with an error in a change of 13% (15% among films), against a bar of 10% and 69% for predicting no change", "least_change_taken_as_resolved": "17%"}}}, "atoms_in_the_cell": {"Al": 22, "B": 11, "O": 62, "P": 5}, "density_g_per_cm3": 2.732, "youngs_modulus_gpa": 92.335, "mean_coordination": 3.895, "mean_bond_length_angstrom": 1.663, "formation_energy_ev_per_atom": -2.876, "static_dielectric_constant": 6.119, "refractive_index": 1.597, "tauc_gap_ev": 6.396, "bulk_modulus_gpa": 52.975, "shear_modulus_gpa": 38.17, "electronic_dielectric_constant": 2.517, "hse06_gap_between_levels_at_gamma_ev": 5.793, "failures": [], "structure_from_the_learned_potential": {"cubic_cell_side_angstrom": 10.42, "positions_angstrom": {"Al": [[3.827, 6.865, 4.199], [3.167, 7.033, 1.11], [5.119, 10.374, 0.519], [4.365, 9.657, 5.796], [6.689, 5.388, 8.359], [0.144, 2.467, 4.781], [1.056, 7.149, 9.619], [9.74, 3.441, 1.9], [8.114, 1.379, 3.218], [9.819, 8.13, 4.505], [2.125, 0.573, 0.594], [2.217, 9.266, 3.489], [6.555, 1.029, 6.225], [1.982, 7.685, 6.054], [0.712, 5.354, 4.442], [9.646, 9.345, 8.81], [3.37, 8.901, 8.867], [3.515, 1.995, 6.965], [0.242, 4.285, 9.272], [6.514, 7.758, 10.397], [2.929, 1.406, 3.5], [8.88, 5.136, 5.819]], "B": [[9.767, 10.292, 6.061], [6.888, 9.595, 4.46], [2.19, 5.632, 7.764], [9.079, 6.581, 8.314], [5.127, 8.329, 2.233], [6.919, 3.417, 5.215], [4.583, 4.698, 1.123], [1.477, 10.385, 7.292], [5.951, 9.736, 8.319], [0.836, 5.272, 1.431], [5.639, 2.379, 3.23]], "O": [[4.737, 9.295, 7.782], [1.751, 4.593, 8.48], [0.836, 0.939, 9.907], [7.804, 8.779, 0.976], [8.842, 7.881, 8.259], [7.533, 4.593, 4.962], [4.358, 4.03, 10.325], [5.164, 7.542, 3.3], [9.416, 2.577, 3.405], [3.564, 3.557, 6.193], [2.224, 9.234, 7.483], [2.126, 6.22, 4.863], [2.013, 0.221, 2.31], [3.626, 5.416, 1.684], [5.875, 4.634, 1.589], [1.726, 2.438, 4.152], [10.359, 4.111, 5.505], [7.459, 8.75, 3.509], [4.667, 5.54, 5.098], [8.375, 5.637, 7.504], [9.884, 2.771, 8.907], [7.327, 2.597, 6.236], [9.076, 9.223, 5.634], [1.41, 6.766, 7.539], [6.075, 9.479, 9.707], [7.155, 4.401, 9.786], [5.251, 9.695, 2.122], [0.472, 8.73, 9.8], [6.204, 6.909, 8.912], [1.076, 8.662, 4.783], [2.857, 7.439, 9.741], [5.265, 1.658, 0.123], [1.308, 6.402, 0.88], [9.638, 8.126, 2.723], [7.403, 6.429, 0.812], [3.482, 5.758, 7.304], [4.357, 2.12, 2.87], [4.755, 0.996, 6.249], [8.301, 4.342, 1.639], [6.856, 0.019, 7.641], [2.751, 7.815, 2.684], [10.013, 5.991, 9.183], [5.981, 9.2, 5.322], [7.287, 0.507, 4.588], [3.423, 10.051, 10.239], [9.89, 1.052, 5.49], [4.93, 7.701, 0.948], [5.853, 3.0, 4.448], [0.453, 4.209, 0.621], [3.862, 2.338, 8.631], [0.068, 10.099, 7.316], [2.844, 2.197, 0.523], [8.92, 0.444, 9.384], [3.605, 8.06, 5.556], [3.253, 10.334, 4.468], [5.638, 4.591, 7.212], [1.969, 1.158, 7.019], [8.924, 0.042, 2.433], [6.702, 1.999, 2.472], [9.775, 6.456, 5.009], [9.46, 2.039, 0.833], [0.479, 4.929, 2.724]], "P": [[9.845, 1.55, 9.873], [4.369, 4.832, 6.387], [7.204, 4.941, 0.814], [4.083, 2.52, 10.11], [8.453, 9.022, 2.307]]}}, "structure_relaxed_by_dft": {"cubic_cell_side_angstrom": 10.416, "positions_angstrom": {"Al": [[3.831, 6.859, 4.209], [3.166, 7.022, 1.11], [5.116, 10.369, 0.511], [4.364, 9.654, 5.796], [6.701, 5.375, 8.365], [0.147, 2.46, 4.779], [1.046, 7.162, 9.633], [9.736, 3.444, 1.905], [8.118, 1.381, 3.195], [9.823, 8.12, 4.503], [2.11, 0.568, 0.585], [2.218, 9.264, 3.488], [6.554, 1.016, 6.217], [1.985, 7.686, 6.055], [0.722, 5.344, 4.445], [9.637, 9.355, 8.821], [3.374, 8.889, 8.861], [3.507, 1.995, 6.957], [0.23, 4.287, 9.269], [6.518, 7.754, 10.407], [2.931, 1.408, 3.495], [8.888, 5.134, 5.83]], "B": [[9.757, 10.288, 6.057], [6.898, 9.606, 4.443], [2.179, 5.635, 7.758], [9.08, 6.59, 8.321], [5.124, 8.32, 2.237], [6.917, 3.414, 5.225], [4.572, 4.679, 1.12], [1.473, 10.378, 7.289], [5.96, 9.715, 8.304], [0.839, 5.269, 1.435], [5.64, 2.379, 3.209]], "O": [[4.74, 9.272, 7.769], [1.731, 4.593, 8.469], [0.818, 0.973, 9.914], [7.829, 8.766, 0.956], [8.851, 7.891, 8.253], [7.536, 4.591, 4.977], [4.359, 4.016, 10.311], [5.164, 7.529, 3.303], [9.417, 2.57, 3.404], [3.574, 3.56, 6.195], [2.229, 9.229, 7.482], [2.133, 6.219, 4.861], [2.018, 0.219, 2.306], [3.609, 5.398, 1.675], [5.867, 4.613, 1.591], [1.725, 2.436, 4.141], [10.359, 4.102, 5.502], [7.448, 8.759, 3.477], [4.667, 5.537, 5.105], [8.381, 5.634, 7.51], [9.848, 2.783, 8.909], [7.302, 2.594, 6.26], [9.068, 9.22, 5.61], [1.397, 6.773, 7.53], [6.069, 9.468, 9.702], [7.166, 4.405, 9.803], [5.255, 9.69, 2.115], [0.47, 8.75, 9.819], [6.231, 6.899, 8.926], [1.079, 8.668, 4.786], [2.851, 7.433, 9.734], [5.262, 1.651, 0.103], [1.308, 6.404, 0.882], [9.636, 8.121, 2.724], [7.378, 6.427, 0.849], [3.475, 5.763, 7.298], [4.35, 2.127, 2.856], [4.755, 0.992, 6.259], [8.296, 4.346, 1.658], [6.868, 10.415, 7.624], [2.753, 7.818, 2.68], [10.007, 5.998, 9.199], [5.98, 9.227, 5.303], [7.307, 0.522, 4.577], [3.419, 10.046, 10.228], [9.894, 1.055, 5.499], [4.923, 7.694, 0.946], [5.866, 2.99, 4.433], [0.448, 4.208, 0.62], [3.852, 2.334, 8.619], [0.061, 10.081, 7.317], [2.848, 2.184, 0.515], [8.908, 0.454, 9.384], [3.605, 8.062, 5.549], [3.255, 10.337, 4.464], [5.632, 4.603, 7.223], [1.964, 1.156, 7.01], [8.925, 0.038, 2.418], [6.703, 1.989, 2.448], [9.784, 6.447, 5.011], [9.426, 2.051, 0.837], [0.485, 4.927, 2.731]], "P": [[9.819, 1.567, 9.875], [4.37, 4.837, 6.396], [7.2, 4.938, 0.837], [4.079, 2.512, 10.093], [8.458, 9.016, 2.294]]}}, "run_times": ["melt and quench on the learned potential PET-MAD-S 1.6 (with VASP's single points, to correct its pressure), 6 runs (100 to 101 atoms): 2,399 to 7,312 s each on 4 vCPUs (AMD EPYC, Intel Xeon).", "r²SCAN+rVV10 relaxation in VASP, 6 runs (100 to 101 atoms): 185 to 355 s each on 16 vCPUs (AMD EPYC, Intel Xeon).", "r²SCAN response to a field in VASP, 4 runs (100 to 101 atoms): 563 to 1,206 s each on 16 vCPUs (AMD EPYC, Intel Xeon).", "r²SCAN response to a field in VASP (again, by damped steps, as the Born charges had missed their sum rule) (100 atoms): 1,402 s on 16 vCPUs (Intel Xeon).", "r²SCAN+rVV10 force constants in VASP, 4 runs (100 to 101 atoms): 423 to 551 s each on 16 vCPUs (AMD EPYC, Intel Xeon).", "r²SCAN+rVV10 elastic constants in VASP, 5 runs (100 to 101 atoms): 649 to 1,069 s each on 16 vCPUs (AMD EPYC, Intel Xeon).", "HSE06 levels in VASP, 4 runs (100 to 101 atoms): 126 to 149 s each on 16 vCPUs (AMD EPYC).", "r²SCAN optical spectrum in VASP, 4 runs (100 to 101 atoms): 289 to 556 s each on 16 vCPUs (AMD EPYC, Intel Xeon).", "r²SCAN+rVV10 elastic constants in VASP, with no result: 541 s on 16 vCPUs (Intel Xeon)."]}